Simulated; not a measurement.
{"series": "Mg adatoms at steps of Au", "what_changes": "the step", "about": "These values are gathered from the members' own records, and the series may have further members that aren't given here. A pair of members is compared in the methods that have both. The methods disagree on it if two put it in opposite orders, each by more than any stated margin, and it's otherwise too close to tell if one is within that margin. Signs are counted likewise. A percentage is null where the mean size is within the margin. Agreement between methods doesn't show that they're right.", "quantities": [{"quantity": "barrier for hopping along the step's foot, in eV", "methods_and_checks": ["Plane-wave PAW in the DFT code. Sites and paths were searched on a learned potential that was corrected to each member's first method, and were converged in every semilocal one, while any hybrid's values are single points. The steps lie only four to six rows apart, and wider terraces weren't tried. That, the slab's thinness and its k-mesh can each move a small value by a large part of itself. A barrier for hopping is the highest saddle on the lowest route that was found from the adatom's lowest site to a copy of it, less that site's energy. Against 5 measured barriers along steps, r²SCAN+rVV10's median error is 35% (0.27 eV), and against 10 measured Ehrlich–Schwoebel barriers it is 0.15 eV (120% of their mean size), with 0.68 eV the worst. PBEsol's are 39% and 136%, and RPBE's 30% and 98%. Always guessing the median measured value would err by 18% and 0.05 eV (44%), so both miss our marks. It was noticed afterwards that one measured descent probably counts from a trap at the step's brink. Counted so, r²SCAN+rVV10's median error falls to 0.10 eV (85%), which still misses. Real steps have kinks, at which descent can be easier."], "members": [{"member": "a B step (with a triangular microfacet) of Au(111)", "r²SCAN+rVV10": 0.195, "PBEsol": 0.202, "RPBE": 0.165}, {"member": "a close-packed step of Au(100)", "r²SCAN+rVV10": 0.437, "PBEsol": 0.443, "RPBE": 0.392}, {"member": "an A step (with a square microfacet) of Au(111)", "note": "Its own record lists a doubt, and the adatom is only metastable on the surface.", "r²SCAN+rVV10": 0.425, "PBEsol": 0.427, "RPBE": 0.423}], "agreement": {"margin": 0.02, "all methods": {"on_each_member's_sign": {"agree": 3, "disagree": 0}, "on_each_pair's_order": {"agree": 2, "disagree": 0, "too_close_to_tell": 1}}, "PBEsol against r²SCAN+rVV10": {"on_each_member's_sign": {"agree": 3, "disagree": 0}, "on_each_pair's_order": {"agree": 2, "disagree": 0, "too_close_to_tell": 1}, "mean_difference": 0.005, "mean_absolute_difference_as_percent_of_the_mean_size": 1.4, "mean_absolute_difference_in_changes_between_members_as_percent_of_their_mean_size": 2.1}, "RPBE against r²SCAN+rVV10": {"on_each_member's_sign": {"agree": 3, "disagree": 0}, "on_each_pair's_order": {"agree": 2, "disagree": 0, "too_close_to_tell": 1}, "mean_difference": -0.0257, "mean_absolute_difference_as_percent_of_the_mean_size": 7.3, "mean_absolute_difference_in_changes_between_members_as_percent_of_their_mean_size": 17.8}}}, {"quantity": "Ehrlich–Schwoebel barrier, by a hop, in eV", "methods_and_checks": ["Plane-wave PAW in the DFT code. Sites and paths were searched on a learned potential that was corrected to each member's first method, and were converged in every semilocal one, while any hybrid's values are single points. The steps lie only four to six rows apart, and wider terraces weren't tried. That, the slab's thinness and its k-mesh can each move a small value by a large part of itself. An Ehrlich–Schwoebel barrier is the descent's saddle less that of the terrace's hop. Against 5 measured barriers along steps, r²SCAN+rVV10's median error is 35% (0.27 eV), and against 10 measured Ehrlich–Schwoebel barriers it is 0.15 eV (120% of their mean size), with 0.68 eV the worst. PBEsol's are 39% and 136%, and RPBE's 30% and 98%. Always guessing the median measured value would err by 18% and 0.05 eV (44%), so both miss our marks. It was noticed afterwards that one measured descent probably counts from a trap at the step's brink. Counted so, r²SCAN+rVV10's median error falls to 0.10 eV (85%), which still misses. Real steps have kinks, at which descent can be easier."], "members": [{"member": "a B step (with a triangular microfacet) of Au(111)", "PBEsol": 0.238}, {"member": "a close-packed step of Au(100)", "r²SCAN+rVV10": 0.284, "PBEsol": 0.285, "RPBE": 0.203}, {"member": "an A step (with a square microfacet) of Au(111)", "note": "Its own record lists a doubt, and the adatom is only metastable on the surface.", "r²SCAN+rVV10": 0.26, "PBEsol": 0.269, "RPBE": 0.203}]}, {"quantity": "Ehrlich–Schwoebel barrier, by exchange, in eV", "methods_and_checks": ["Plane-wave PAW in the DFT code. Sites and paths were searched on a learned potential that was corrected to each member's first method, and were converged in every semilocal one, while any hybrid's values are single points. The steps lie only four to six rows apart, and wider terraces weren't tried. That, the slab's thinness and its k-mesh can each move a small value by a large part of itself. An Ehrlich–Schwoebel barrier is the descent's saddle less that of the terrace's hop. Against 5 measured barriers along steps, r²SCAN+rVV10's median error is 35% (0.27 eV), and against 10 measured Ehrlich–Schwoebel barriers it is 0.15 eV (120% of their mean size), with 0.68 eV the worst. PBEsol's are 39% and 136%, and RPBE's 30% and 98%. Always guessing the median measured value would err by 18% and 0.05 eV (44%), so both miss our marks. It was noticed afterwards that one measured descent probably counts from a trap at the step's brink. Counted so, r²SCAN+rVV10's median error falls to 0.10 eV (85%), which still misses. Real steps have kinks, at which descent can be easier."], "members": [{"member": "a B step (with a triangular microfacet) of Au(111)", "PBEsol": 0.04}, {"member": "a close-packed step of Au(100)", "r²SCAN+rVV10": -0.303, "PBEsol": -0.221, "RPBE": -0.465}, {"member": "an A step (with a square microfacet) of Au(111)", "note": "Its own record lists a doubt, and the adatom is only metastable on the surface.", "r²SCAN+rVV10": 0.001, "PBEsol": 0.067, "RPBE": -0.092}]}, {"quantity": "energy at the step's foot, from the terrace, in eV", "methods_and_checks": ["Plane-wave PAW in the DFT code. Sites and paths were searched on a learned potential that was corrected to each member's first method, and were converged in every semilocal one, while any hybrid's values are single points. The steps lie only four to six rows apart, and wider terraces weren't tried. That, the slab's thinness and its k-mesh can each move a small value by a large part of itself. It is negative where the step's foot binds the adatom more strongly than the terrace does. It wasn't checked against measurements."], "members": [{"member": "a B step (with a triangular microfacet) of Au(111)"}, {"member": "a close-packed step of Au(100)", "r²SCAN+rVV10": -0.268, "PBEsol": -0.277, "RPBE": -0.224}, {"member": "an A step (with a square microfacet) of Au(111)", "note": "Its own record lists a doubt, and the adatom is only metastable on the surface.", "r²SCAN+rVV10": -0.794, "PBEsol": -0.765, "RPBE": -0.691}]}, {"quantity": "adsorption energy at the step's foot, in eV", "methods_and_checks": ["Plane-wave PAW in the DFT code. Sites and paths were searched on a learned potential that was corrected to each member's first method, and were converged in every semilocal one, while any hybrid's values are single points. The steps lie only four to six rows apart, and wider terraces weren't tried. That, the slab's thinness and its k-mesh can each move a small value by a large part of itself. An adsorption energy is from the clean slab and the free atom, and is negative where the atom binds. Against 26 measured adsorption energies of metal atoms, nearly all on metals, r²SCAN+rVV10's median error is 26% (0.53 eV; always guessing the measured median gives 15%), and it binds too strongly in 21. That misses our mark of 10%."], "members": [{"member": "a B step (with a triangular microfacet) of Au(111)", "r²SCAN+rVV10": -3.07, "PBEsol": -3.005, "RPBE": -2.244}, {"member": "a close-packed step of Au(100)", "r²SCAN+rVV10": -3.11, "PBEsol": -3.034, "RPBE": -2.295}, {"member": "an A step (with a square microfacet) of Au(111)", "note": "Its own record lists a doubt, and the adatom is only metastable on the surface.", "r²SCAN+rVV10": -3.107, "PBEsol": -3.007, "RPBE": -2.324}], "agreement": {"margin": 0.02, "all methods": {"on_each_member's_sign": {"agree": 3, "disagree": 0}, "on_each_pair's_order": {"agree": 1, "disagree": 1, "too_close_to_tell": 1}}, "PBEsol against r²SCAN+rVV10": {"on_each_member's_sign": {"agree": 3, "disagree": 0}, "on_each_pair's_order": {"agree": 1, "disagree": 0, "too_close_to_tell": 2}, "mean_difference": 0.0803, "mean_absolute_difference_as_percent_of_the_mean_size": 2.6, "mean_absolute_difference_in_changes_between_members_as_percent_of_their_mean_size": 87.5}, "RPBE against r²SCAN+rVV10": {"on_each_member's_sign": {"agree": 3, "disagree": 0}, "on_each_pair's_order": {"agree": 2, "disagree": 0, "too_close_to_tell": 1}, "mean_difference": 0.808, "mean_absolute_difference_as_percent_of_the_mean_size": 26.1, "mean_absolute_difference_in_changes_between_members_as_percent_of_their_mean_size": 107.5}}}]}